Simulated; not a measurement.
{"formula": "Cr2PdAu6", "space_group": "C2/m", "property": "orbital make-up of the electronic states", "method": {"name": "r²SCAN, with Löwdin's projections of the states", "program": "our DFT code", "known_error": "In our tests on 61 crystals, our DFT code and VASP agreed within 0.05 eV on a centre and 1 point on a share nine times in ten, but another choice of orbitals often changes a share by 10 to 60% of itself, and typically moves a centre by 0.1 eV, or by 0.3 for an early metal's d and 0.7 for a metal's p."}, "notes": ["Our DFT code projects the states on free atoms' orbitals, made orthogonal by Löwdin's method, and our own script averages over energy, so counts and shares are approximate.", "A shell's centre is the mean energy of the middle 80% of its filled states, over all its element's atoms, and its marks are the means around their 10% and 90% points. Its count includes its share of the bonds, so a formally empty shell has one too.", "Energies are from the Fermi level, and states are counted down to −12 eV, or −17 for Cr 3d. A shell may have gaps between its marks, so its centre is a mean and needn't be a level. Weight in a distant band can pull a mark far out, and the centre too.", "Densities of states are of both spins, and are converged to about 5%, except beside narrow peaks and in dips. Those at the Fermi level are averaged over about 0.1 eV, so beside a steep edge they take in its tail.", "These states are calculated without spin–orbit coupling, which would split Au 5d.", "The remaining notes are on the crystal's structure and ground state.", "r²SCAN can give a metal moments that are too large, or that the real one lacks, and can choose the wrong order."], "caution": "Some of these results are doubtful; see the notes after them.", "structure": {"cell": {"a": 12.277, "b": 4.004, "c": 6.47, "beta": 109.22}, "sites": [["Cr", "4i", 0.4442, 0, 0.6664], ["Pd", "2a", 0, 0, 0], ["Au", "4i", 0.1058, 0, 0.6671], ["Au", "4i", 0.2196, 0, 0.3358], ["Au", "4i", 0.3382, 0, 0.9987]], "relaxed_in": "r²SCAN", "starting_structure": "a calculated one from the Alexandria database"}, "values": {"filled_shells": {"Cr 3d": {"electrons_per_atom": 5.0, "centre_eV": -1.52, "lower_mark_eV": -4.6, "upper_mark_eV": -0.5}, "Pd 4d": {"electrons_per_atom": 9.4, "centre_eV": -2.62, "lower_mark_eV": -5.1, "upper_mark_eV": -1.1}, "Au 5d": {"electrons_per_atom": 9.7, "centre_eV": -4.54, "lower_mark_eV": -6.3, "upper_mark_eV": -2.4}}, "states_at_the_fermi_level_per_eV_per_atom": 0.31, "mean_states_per_eV_per_atom_in_ranges_from_the_fermi_level": {"−1.5 to 0 eV": 0.87, "−0.3 to 0 eV": 0.4, "0 to 0.3 eV": 0.3, "0 to 1.5 eV": 0.33}, "shares_at_the_fermi_level_percent": {"Cr 3d": 30, "Au 5d": 15, "Pd 4d": 10, "the rest": 45}, "states_at_the_fermi_level_per_eV_per_atom_of_its_element": {"Cr 3d": 0.41, "Pd 4d": 0.28, "Au 5d": 0.07}}, "ground_state": {"method": "r²SCAN", "program": "our DFT code", "energy_above_hull_meV_per_atom": 0, "magnetic_order": "antiferromagnetic"}, "notes_on_the_results": {"notes": ["Within 1.5 eV of the Fermi level the density of states, per eV and atom and averaged over about 0.1 eV, is highest (1.44) at −0.95 eV. It stays above half of that from −1.73 to −0.53 eV, which reaches beyond those 1.5 eV. Within 1.5 eV of the Fermi level it is lowest (0.29) at +0.10 eV.", "The rest of the states lies in shells that aren't named, such as most elements' outer s, or in no orbital, as between the atoms. At the Fermi level it is so large that the named shells are a poor description. Most metals' empty p shells aren't projected on, so their neighbours' counts and shares take in part of that weight."]}, "run_times": {"this_property": ["Our DFT code, r²SCAN single point with density of states (18 atoms, 9×9×9 k-mesh, 17×17×17 k-mesh for the density of states, spin-polarised): 10 min on 16 vCPUs (Intel Xeon)."]}}